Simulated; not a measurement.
{"formula": "GaSbF6", "space_group": "C2/m", "property": "refractive index and optical absorption", "method": {"name": "r²SCAN by independent particles, moved to HSE06's gap, without excitons, local fields, phonons or spin–orbit coupling", "program": "dft", "known_error": "In our tests on 54 crystals with direct gaps over 1.2 eV, it missed the refractive index measured below the gap by 3% on average, while Abbe numbers were about a quarter too high, and absorption near the edge was often only half the measured."}, "notes": ["The onsets rest on HSE06's gap, which is too narrow in such halides, and leave out excitons, which lower a real edge and so take back part of that error. In our tests on five, that gap lay from 1.5 eV under the measured edge of absorption to 0.3 above it.", "Coordinates of k are in the reciprocal axes of the conventional cell.", "The remaining notes are on the crystal's structure and ground state.", "The gap of a halide in r²SCAN is typically 25 to 35% too narrow, by our tests."], "caution": "Some of these results are doubtful; see the notes after them.", "structure": {"cell": {"a": 9.471, "b": 5.776, "c": 5.498, "beta": 124.74}, "sites": [["Ga", "2a", 0, 0, 0], ["Sb", "2d", 0, 0.5, 0.5], ["F", "4i", 0.2297, 0, 0.1106], ["F", "8j", 0.0583, 0.2316, 0.2865]], "relaxed_in": "r²SCAN", "starting_structure": "a calculated one from the Alexandria database"}, "values": {"refractive_index_at_long_wavelengths": 1.61, "electronic_permittivity": 2.59, "refractive_index_at_589_nm": 1.64, "birefringence_at_long_wavelengths": 0.003, "birefringence_at_589_nm": 0.003, "abbe_number": 30, "onset_of_direct_absorption_at_1_per_μm_eV": 5.53, "onset_above_band_gap_eV": 0.52, "onset_of_direct_absorption_at_10_per_μm_eV": 5.59, "direct_absorption_at_589_nm_per_μm": 0, "efficiency_of_an_ideal_solar_cell_0.5_μm_thick_by_direct_absorption_percent": 0.0}, "ground_state": {"method": "r²SCAN", "program": "dft", "energy_above_hull_meV_per_atom": 98, "magnetic_order": "none"}, "notes_on_the_results": {"notes": ["Every transition is moved up by 0.91 eV, which makes the least direct gap 5.53 eV, as in HSE06. The band gap in HSE06 is 5.01 eV, and without phonons nothing is absorbed between the two.", "The transition across r²SCAN's least direct gap, at the zone-boundary point k = (0.5, 0.5, 0), is allowed: its Kane energy 2|p|²/m is 2.96 eV, as a mean over polarisations.", "The polarisations' onsets lie close together: their spread, from where one reaches 1 per μm to where all do, is 0.05 eV.", "Up to 13 eV, the mean ε₂, smoothed by 0.1 eV, has peaks of 4.0 at 5.9 eV, 3.7 at 6.8 eV and 2.8 at 10.2 eV.", "Spin–orbit coupling, which is left out, narrows the least direct gap by 0.07 eV, and may move the onsets by as much."]}, "run_times": {"this_property": ["HSE06 single point with band energies (8 atoms, 48 k-points, bands at 2 k-points): 12 s on 16 vCPUs (AMD EPYC).", "r²SCAN single point with independent-particle optics, 2 runs (8 atoms, 5×5×5 k-mesh): 9 s (1 k-point for the optics, 17 empty bands) and 4.1 min (27 empty bands, k·p interpolation between the k-points) on 4 vCPUs (AMD EPYC).", "Together these used 20 vCPU-minutes."]}}